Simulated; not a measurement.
{"formula": "Sc2ZnSi", "space_group": "P2_1/m", "property": "plasma frequency and Fermi velocity", "method": {"name": "r²SCAN", "program": "The DFT code and BoltzTraP2 26.3.1", "known_error": "In our tests on 28 metals, its plasma frequencies missed the measured ones by 13% in the median and were mostly too high, most of all in the magnets Fe and FeSn, at 1.7 and 2.6 times the measured."}, "notes": ["BoltzTraP2 interpolated the bands from 2806 irreducible k-points. The sums over the Fermi surface are at 300 K, without spin–orbit coupling. The plasma frequency is Drude's, unscreened. All electrons are taken to have one mean free path λ, which isn't calculated. Correlations that make electrons heavier are left out.", "These are the figures of the magnetic order that is given, and can change much with that order."], "caution": "The crystal's structure or ground state is in some doubt; see the notes after the results.", "values": {"plasma_frequency_eV": 3.25, "rms_fermi_velocity_1e5_m_per_s": 3.26, "resistivity_times_mean_free_path_1e-16_ohm_m2": 16.1, "lowest_plasma_frequency_eV": 2.75, "highest_plasma_frequency_eV": 3.68, "resistivity_times_mean_free_path_along_best_axis_1e-16_ohm_m2": 12.6, "resistivity_times_mean_free_path_along_worst_axis_1e-16_ohm_m2": 21.5, "spin_polarisation_of_current_percent": 19}, "structure": {"cell": {"a": 5.405, "b": 3.847, "c": 7.735, "beta": 109.2}, "sites": [["Sc", "2e", 0.2056, 0.25, 0.4267], ["Sc", "2e", 0.7168, 0.25, 0.9316], ["Zn", "2e", 0.6318, 0.25, 0.2886], ["Si", "2e", 0.1403, 0.25, 0.7885]], "relaxed_in": "r²SCAN", "starting_structure": "a calculated one from the Alexandria database"}, "ground_state": {"method": "r²SCAN", "program": "dft", "energy_above_hull_meV_per_atom": 65, "magnetic_order": "ferromagnetic", "kind_of_order_is_decided_in_this_method": false}, "notes_on_the_results": {"notes": ["The plasma frequency is 3.68 eV along b, 3.25 at 16° from [101] and 2.75 at 5° from [10−1], with a root mean square of 3.25.", "The resistivity times λ is 12.6 × 10⁻¹⁶ Ω m² along b, 16.5 at 22° from [101] and 21.5 along [10−1], with a harmonic mean of 16.1.", "The mean plasma frequency is 2.51 eV for the majority spin and 2.06 eV for the minority spin, which add in squares. In these sums the two spins have 0.44 and 0.28 states per eV and atom, with root-mean-square velocities of 3.21 and 3.33 × 10⁵ m/s. With one relaxation time, the current's spin polarisation is 19%, in favour of the majority spin.", "The remaining notes are on the crystal's structure and ground state.", "The magnetic order is undecided, since the lowest states are too close to rank with confidence. DFT often gives a metal weak moments that the real one lacks, so this one's may not be real."]}, "run_times": {"this_property": ["r²SCAN single point with band energies, 9 runs (8 atoms, 616 k-points, spin-polarised): from 27 s (bands at 380 k-points) to 40 s (bands at 936 k-points) on 16 vCPUs (AMD EPYC), summing to 4.9 min.", "BoltzTraP2, band interpolation and Boltzmann transport, 4 runs (8 atoms, 14 bands): from 4 s (144 irreducible k-points) to 37 s (2,806 irreducible k-points) on 4 vCPUs (Intel Xeon), summing to 53 s.", "Together these used 82 vCPU-minutes."]}}